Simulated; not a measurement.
{"formula": "MgCuP", "space_group": "Pnma", "property": "point defect", "of": {"defect": "interstitial H"}, "method": {"name": "HSE06 supercell at one k-point, with the atoms held where r²SCAN left them after a search in PBEsol, and corrected for its size", "program": "VASP 6.6.1, with our DFT code for the band gap and the permittivities, and pydefect 0.10.1 for the correction", "known_error": "Hydrogen's levels were 0.09 eV from measured ones on average in eight semiconductors."}, "notes": ["Charges from +1 to −1 were calculated, in a supercell of 48 atoms whose images lie 9.6 Å apart. There, at one mean-value k-point, away from Γ, VASP relaxed eleven defect structures with PBEsol, and then, with r²SCAN, the best at each charge that the defect held. A relaxation stops, often at its first step in the second functional, once it is predicted to gain under 4 meV more in the first or 8 meV in the second, and that gain is counted. One that runs out of steps may have up to 50 meV left. The size correction (after Kumagai and Oba) uses a static permittivity of 20 to 23 by axis.", "Only its likeliest places were calculated, so a lower one may have been missed. Only the nearest neighbours are listed, so longer bonds may be left out.", "A shallow level's depth isn't the hybrid's own, since the model takes its mass and permittivity from the study in r²SCAN."], "caution": "Some of these results are doubtful; see the notes after them.", "values": {"host_band_gap_eV": 0.49, "stable_charges": [1, 0], "transition_levels": [{"charges": "+1/0", "above_valence_band_eV": 0.49, "below_conduction_band_eV": 0.0, "kind": "shallow donor"}]}, "structure": {"cell": {"a": 6.494, "b": 3.824, "c": 7.089}, "sites": [["Mg", "4c", 0.0311, 0.25, 0.1802], ["Cu", "4c", 0.1253, 0.25, 0.5615], ["P", "4c", 0.2537, 0.25, 0.8785]], "relaxed_in": "r²SCAN", "starting_structure": "a calculated one from the Materials Project"}, "ground_state": {"method": "r²SCAN", "program": "our DFT code", "energy_above_hull_meV_per_atom": 0, "magnetic_order": "none"}, "notes_on_the_results": {"notes": ["VASP then ran HSE06 on three of the defect's structures and on the perfect cell, with the atoms held. Those are the states that were stable in r²SCAN or might become so, and the hybrid hasn't tested any other charge. The valence-band top is the perfect cell's highest level, moved by r²SCAN's step from its k-point to the true top, and the gap of 0.5 eV is HSE06's by our DFT code.", "As the Fermi level rises through the gap, the defect's charge goes from +1 to 0. (+1/0) is shallow: no deeper state of its electron was found, and a hydrogen-like model with a calculated band mass of 0.34 free-electron masses binds it by under 0.01 eV. No negative state was found to be stable in the gap (though the crossing (+1/−1) lies only 0.03 eV inside the conduction band).", "Counting from the valence-band top, the study from r²SCAN's energies, in the same gap, has (+1/0) shallow, under 0.01 eV from the conduction-band bottom by a hydrogen-like model.", "At a charge of +1, it has 1 P at 1.49 Å.", "In HSE06 some of the charge is in a band at a charge of 0, so that state is left out.", "These further numbers aren't settled. A state at a charge of 0 isn't counted, since some of the charge is in a band. If it is counted, then by HSE06's own states, at +1, 0 and −1, (+1/0) lies 0.24 eV inside the conduction band. The energy of so spread an electron depends on the cell. At its one k-point, the perfect crystal's lowest empty level lies 0.55 eV above the conduction-band bottom, and the electron gains up to 0.19 eV by exchange with itself.", "The remaining notes are on the crystal's structure and ground state.", "In r²SCAN, a gap as narrow as this crystal's is often half the real one, or less."]}, "run_times": {"this_property": ["Our DFT code, r²SCAN single point (12 atoms, 54 k-points): 8 s on 4 vCPUs (AMD EPYC).", "Our DFT code, HSE06 single point with band energies (12 atoms, 108 k-points, bands at 3 k-points): 89 s on 16 vCPUs (AMD EPYC).", "Our DFT code, r²SCAN single point with band energies (12 atoms, 108 k-points, bands at 4 k-points): 9 s on 4 vCPUs (AMD EPYC).", "Our DFT code, r²SCAN DFPT Γ-point phonons, permittivity and Born charges with their ground state (12 atoms, 128 k-points, 432-point k-mesh for the density and further k-points of its own for the field's response): 1.9 min on 16 vCPUs (AMD EPYC).", "pydefect, finite-size charge corrections, 13 runs: 2 to 3 s each on 4 vCPUs (AMD EPYC), summing to 36 s.", "Its runs, timed or not, include those on the perfect crystal, and the semilocal search for the defect's structures."]}}